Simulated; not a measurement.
{"formula": "CaLa2Rh", "space_group": "P6_3/mmc", "property": "relaxed structure and formation energy", "method": {"name": "r²SCAN", "program": "dft", "known_error": "On alloys and other crystals with few anions or none in our tests, it missed measured formation enthalpies by 0.05 eV per atom and volumes by 1.5% on average. Its competing phases and elements may have used any of our builds. Put on one zero, their energies agreed within 0.13 meV per atom in nine of ten, but about one magnetic run in fifty ended in another state."}, "notes": ["A learned potential took the relaxation's first steps, and DFT finished it. No distortion of lower symmetry was looked for, except any that an order of spins or orbitals brings, so the crystal may be unstable against one.", "In our tests the cohesive energies of 22 transition metals missed by 0.4 eV per atom on average, and a compound carries its elements' errors in proportion.", "The states at the Fermi level are averaged over about 0.1 eV.", "The formation energy is relative to fcc Ca, double hcp La and fcc Rh.", "Our list of phases has no other structure of this formula, so none was compared."], "caution": "Some of these results are doubtful; see the notes after them.", "structure": {"cell": {"a": 4.114, "c": 19.993}, "sites": [["Ca", "2c", "1/3", "2/3", 0.25], ["La", "4f", "1/3", "2/3", 0.5797], ["Rh", "2a", 0, 0, 0]], "relaxed_in": "r²SCAN", "before_relaxation": {"source": "a calculated one from the Alexandria database", "space_group": "P6_3/mmc", "cell": {"a": 4.139, "c": 19.606}, "sites": [["Ca", "2c", "1/3", "2/3", 0.25], ["La", "4f", "1/3", "2/3", 0.5805], ["Rh", "2a", 0, 0, 0]]}}, "values": {"formation_energy_eV_per_atom": -0.429, "energy_above_hull_meV_per_atom": 33, "cohesive_energy_eV_per_atom": 4.28, "band_gap_eV": 0.0, "states_at_fermi_level_per_eV_per_atom": 0.86, "unenhanced_sommerfeld_coefficient_mJ_per_K2_per_mol_of_atoms": 2.02, "density_g_per_cm3": 4.77, "volume_Å3_per_atom": 36.62, "magnetic_order": "ferrimagnetic", "kind_of_order_is_decided_in_this_method": false, "net_moment_μB_per_formula_unit": 0.03, "dimensions_of_bonding": 3, "is_polar": false, "nearest_neighbours_Å": {"La–Rh": 2.86, "Ca–Ca": 4.11}, "neighbours": {"Ca": "6 Ca at 4.11 Å and 6 La at 4.15 Å [anticuboctahedron]", "La": "3 Rh at 2.86 Å, 9 La (3 at 3.97 and 6 at 4.11 Å) and 3 Ca at 4.15 Å", "Rh": "6 La at 2.86 Å [octahedron]"}, "lowest_mixture_of_other_formulas": [{"formula": "La7Rh3", "space_group": "P6_3mc", "share_of_atoms": 0.417, "formation_energy_eV_per_atom": -0.572, "structure_is_from": "the Materials Project"}, {"formula": "La5Rh3", "space_group": "P-1", "share_of_atoms": 0.333, "formation_energy_eV_per_atom": -0.67, "structure_is_from": "Alexandria"}, {"formula": "Ca", "share_of_atoms": 0.25}], "energy_above_that_mixture_meV_per_atom": 33}, "notes_on_the_results": {"notes": ["The hull is built from a list of measured and predicted phases of these elements, in the same method. Most of those were relaxed by a learned potential and then loosely by DFT, which in a few left the potential's cell as it was. Unlike the crystal, the competing phases and elements weren't searched for opposed orders of spins that no one atom holds, which could lower some of them.", "Another order lies about as low in the rougher runs, and the net moment is small, so the kind of order isn't decided.", "Each spin is spread over several atoms or lies between them. The spin density's absolute value adds up to 1.18 μB per formula unit, and the moments within atomic spheres, without their signs, to 0.13. The state that counts as parallel spins has a net moment of 0.76 μB per formula unit, though part of that state's own spin density is opposed, so that its absolute value adds up to 1.22. DFT often gives a metal weak moments that the real one lacks, so this one's may not be real.", "In its magnetic order, a distortion shifts atoms by up to 0.01 Å, which is averaged out in the structure that is given."]}, "run_times": {"relaxation_and_ground_state": ["The learned potential PET-MAD, first guess at the structure, which DFT may not use (8 atoms): 11 s on 4 vCPUs (Intel Xeon).", "r²SCAN single point, 6 runs (8 atoms): from 19 s (162 k-points, light settings) to 2.5 min (162 k-points, spin-polarised, light settings) on 4 vCPUs (Intel Xeon), summing to 8.6 min.", "r²SCAN single point, 5 runs (spin-polarised, light settings): from 75 s (16 atoms, 81 k-points) to 5.5 min (32 atoms, 72 k-points) on 16 vCPUs, summing to 15 min.", "r²SCAN relaxation, 3 runs (8 atoms, 4 steps): from 24 s (432 k-points, spin-polarised) to 38 s (162 k-points, spin-polarised) on 16 vCPUs, summing to 87 s.", "r²SCAN relaxation (8 atoms, 162 k-points, 5 steps): 30 s on 4 vCPUs (Intel Xeon).", "r²SCAN single point, 14 runs (spin-polarised): from 64 s (8 atoms, 96 k-points, light settings) to 32 min (16 atoms, 48 k-points, light settings) on 4 vCPUs (Intel Xeon), summing to 78 min.", "r²SCAN single point, 2 runs (16 atoms, 288 k-points, spin-polarised): 18 to 42 min each on 16 vCPUs (Intel Xeon).", "r²SCAN single point, 2 runs (16 atoms, 288 k-points, spin-polarised): 33 to 42 min each on 4 vCPUs (Intel Xeon).", "r²SCAN relaxation (8 atoms, 432 k-points, spin-polarised, 4 steps): 3.7 min on 4 vCPUs (Intel Xeon).", "r²SCAN single point with band energies (8 atoms, 432 k-points, bands at 115 k-points, spin-polarised): 2.9 min on 4 vCPUs (Intel Xeon).", "Together these used 32 vCPU-hours."]}}